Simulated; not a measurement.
{"material": "amorphous Si₀.₆Ti₀.₄O₂ on GaN", "family": "amorphous insulators on GaN and silicon carbide", "design": {"channel": "GaN", "host": "Si", "guest": "Ti", "share": 0.4, "nitrogen": 0}, "what": "band alignment of amorphous Si₀.₆Ti₀.₄O₂ on GaN(0001)", "method": "The line-up is the mean of 10 stacks in r²SCAN, and the insulator's edges are the median of 6 vibrating cells in dielectric-dependent PBE0. All were quenched with the learned potential PET-MAD. The channel's edges are HSE06's, with spin–orbit coupling. The code is our DFT code, but for the channel's lattice and spin–orbit shift and the permittivity, which are VASP's. The interfaces are abrupt, with no interlayer. A stack has a gap if r²SCAN gives it over 0.3 eV at its one k-point. The others are averaged in, and the barriers are unsound if they are the majority. The optical permittivity is from r²SCAN in VASP.", "check_against_measurements": {"summary": "Barriers for holes were compared with 18 photoemission values from three groups, mostly of simple oxides on GaN. A change of insulator within one group's values was 0.63 eV off, against 1.03 eV for predicting no change, but among the metal oxides alone it was hardly better than predicting no change. Barriers for electrons failed the same check (1.6 eV off, no better than no change), and oxynitrides, the interface's own dipole and the other properties are unchecked.", "properties": {"barrier for holes": {"bar": "missed, with an error in a change of 0.63 eV, where 0.5 was allowed and predicting no change gives 1.03", "least_change_taken_as_resolved": "0.65 eV"}}, "failed": {"barrier for electrons": "an error in a change of 1.63 eV, against a bar of 0.50 and 1.60 for predicting no change"}}, "known_limit": "Against 12 measured cases on GaN and SiC, ten of this method's conduction edges were within about 0.8 eV, as often high as low. MgO's was about 3 eV too low, and that of an oxide of Al and Ti 1.5 eV too high. So a change in the barrier for electrons between insulators was no better than predicting none.", "caveats": ["By our own rule, a cell is partly crystallised if its cations' strongest Bragg peak is over half a perfect crystal's. Glassy ones have 0.15 to 0.4 of it, and some lie between.", "The hybrid's gaps of these glasses can miss those of real films by about 2 eV either way. Silica's is 9.9 eV against a measured 8.9 (Afanas'ev and Stesmans, 2000), and MgO's barriers on GaN are 2.3 eV for holes and 0.1 for electrons, against a measured 1.2 and 2.8 (Supardan and colleagues, 2019)."], "against_photoemission": "This very pair wasn't compared. In the check's SiO₂ on GaN, the barrier for holes is within 0.1 eV of the median of 2 series of measurements (whose values span 1.2 eV). This design may miss by another amount.", "percent_of_stacks_with_a_gap": 100.0, "channel_gap_ev": 3.154, "values": {"electron_barrier_ev": 2.056, "hole_barrier_ev": 1.855, "insulator_gap_ev": 7.065, "density_g_cm3": 2.41, "optical_permittivity": 2.713}, "standard_errors_of_sampling": {"electron_barrier_ev": 0.207, "hole_barrier_ev": 0.194, "insulator_gap_ev": 0.248, "density_g_cm3": 0.04, "optical_permittivity": 0.055}, "partly_crystallised_but_counted_with_the_rest": {"stacks": "0 of 10", "cells_of_the_glass": "0 of 6"}, "definitions": "The barrier for holes is the channel's valence edge less the insulator's, and that for electrons is the insulator's conduction edge less the channel's. By our own rule, the glass's valence edge passes over one filled level for every 20 anions, which in oxides usually puts it 0.2 to 0.7 eV under the highest, and with nitrogen can put it further. Its conduction edge passes over up to as many empty levels that are spread over fewer than ten atoms.", "run_times": ["r²SCAN and HSE06 on the channel's crystal in our DFT code (4 atoms): 11 s on 16 vCPUs (Intel Xeon).", "melt, quench and vibrations of the glass with PET-MAD, 6 runs (111 atoms): 844 to 1,694 s each on 4 vCPUs (AMD EPYC, Intel Xeon).", "r²SCAN relaxation of the glass in our DFT code, 6 runs (111 atoms): 128 to 650 s each on 16 vCPUs (AMD EPYC).", "levels of the glass in our DFT code, once with HSE06 and twice with dielectric-dependent PBE0, 6 runs (111 atoms): 292 to 588 s each on 16 vCPUs (AMD EPYC, Intel Xeon).", "melt and quench of the insulator on the channel with PET-MAD, 10 runs (297 atoms): 1,269 to 1,766 s each on 16 vCPUs (AMD EPYC).", "r²SCAN relaxation of the stack in our DFT code, 10 runs (387 atoms): 393 to 1,180 s each on 16 vCPUs (AMD EPYC, Intel Xeon)."]}